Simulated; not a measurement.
{"formula": "Tl2IrF6", "space_group": "I4/mmm", "property": "Bader charges", "method": {"name": "r²SCAN, with Bader's analysis of the density", "program": "our DFT code", "known_error": "In our tests on over 100 crystals, our DFT code's and VASP's mean charges of an element differed by 0.01 e in the median, and by about 0.3 e at most, in perchlorates, where our DFT code's match a calculation with all the electrons."}, "notes": ["A Bader charge is not an oxidation state: in a salt it's usually smaller, and in an alloy it also counts how the atoms share the space.", "Our own script averages the atoms' charges, and gives any maximum of the density on a bond between two like atoms of a non-metal or metalloid to those atoms.", "The values leave out spin–orbit coupling.", "The remaining notes are on the crystal's structure and ground state.", "The ground state's two gaps alone don't show whether spin–orbit coupling has inverted the bands.", "With spin–orbit coupling a gap in r²SCAN is usually too narrow, unless the bands are inverted, so it needn't be nearer the real one than the gap without.", "The magnetic orders were compared without spin–orbit coupling, which is strong on Ir, and can change which is lowest.", "r²SCAN can choose the wrong magnetic order, or give one to a crystal that really has none."], "caution": "The crystal's structure or ground state is in some doubt; see the notes after the results.", "values": {"mean_charges_e": {"Tl": 0.92, "Ir": 2.1, "F": -0.66}, "mean_basin_volumes_Å3": {"Tl": 27.8, "Ir": 11.7, "F": 14.7}}, "structure": {"cell": {"a": 5.911, "c": 9.014}, "sites": [["Tl", "4d", 0, 0.5, 0.25], ["Ir", "2a", 0, 0, 0], ["F", "4e", 0, 0, 0.2205], ["F", "8h", 0.2305, 0.2305, 0]], "relaxed_in": "r²SCAN", "starting_structure": "a calculated one from the Alexandria database"}, "ground_state": {"method": "r²SCAN", "program": "our DFT code", "energy_above_hull_meV_per_atom": 13, "magnetic_order": "antiferromagnetic"}, "notes_on_the_results": {"notes": ["The remaining notes are on the crystal's structure and ground state.", "The crystal's relaxation began in space group P2_1/c with 18 atoms in the primitive cell, and ended within 0.03 Å of the higher symmetry of space group I4/mmm.", "The crystal lies 13 meV per atom above another structure of this formula, one from OQMD in space group P-3m1.", "Without a U, the gap in r²SCAN of a compound with moments on an open d shell can be several times too narrow.", "Spin–orbit coupling takes the ground state's largest spin moment from 0.50 to 0.25 μB."]}, "run_times": {"this_property": ["Our DFT code, r²SCAN single point with Bader charges (36 atoms, 64 k-points, spin-polarised): 2.8 min on 16 vCPUs (Intel Xeon)."]}}